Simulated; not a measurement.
{"fragment": "Al(CH3)Cl", "formula": "AlCH3Cl", "face": "Al₃Sc(111)", "about": "Part of a network of reactions for the thermal atomic layer deposition of Al3Sc on itself. The slab was cut from the crystal at rev-vdW-DF2's lattice (a = 4.094 Å), and is 7.3 Å thick, with its lowest 50% of atoms held and Al and Sc outermost. In rev-vdW-DF2 it had the lowest surface energy of 9 endings of 5 low-index faces that aren't polar, each in its smallest cell, at chemical potentials midway between those of the film's equilibria with its two neighbouring solids. In rev-vdW-DF2's tests of this slab with Cl, CO and an adatom, a finer k-mesh than the energies' moved an energy of adsorption by up to 0.03 eV (2.3%), a wider cell (where the site was the same) by 0.04 eV (2.8%), and more held layers by 0.11 eV (7.6%), where the percentages are of those energies' mean size.", "method": "Plane-wave PAW DFT. rev-vdW-DF2 made the structures and vibrations, from starts that learned potentials proposed, and r²SCAN+rVV10, optB88-vdW and RPBE are single points on those structures. optB88-vdW is close kin to rev-vdW-DF2, so their agreement shows little, and RPBE has no dispersion, so it binds large fragments too weakly. A star marks what is adsorbed. Each fragment is alone in its cell on a clean face, where a film that grows is crowded and rough. Energies are electronic, with no zero-point energy unless they say so. The slab is Al48Sc16, with its lowest 32 atoms held, in a cell of 1.16 nm² by 25 Å, with a dipole correction. Its k-mesh is 2×2 shifted for structures and 3×3 shifted for energies, which are extrapolated from a Gaussian smearing of 0.2 eV. Each energy had a search for lower electronic states. rev-vdW-DF2's also tested for a magnet, and the other methods have spin only where it found one. Free molecules and solids were relaxed in rev-vdW-DF2 too, in cells and meshes of their own, and each method has one cutoff for them and the slab. Atoms count as bonded within 1.22 times the sum of their covalent radii plus 0.1 Å, and hollows of different stacking aren't told apart. Wavenumbers are with the slab held still, so by the reduced mass the stretch of a bond to one of its atoms is too low, by up to about half where that atom is much the lighter.", "search": "The learned potential PET-MAD relaxed 112 starts, which were made by docking it at random sites. It then tried 64 changes to the lowest. Another learned potential relaxed 144 more starts. DFT relaxed 5 of the proposed structures.", "known_errors": ["Against 9 binding energies of H, O and small molecules on Ru, Rh and Ir, derived from measurements, the mean absolute error was 0.33 eV (29% of the mean size) in rev-vdW-DF2, 0.49 (43%) in r²SCAN+rVV10, 0.33 (29%) in optB88-vdW and 0.29 (25%) in RPBE. In rev-vdW-DF2, all of them were too strong. RPBE's error is mostly that of NH₃ and two alkanes, which it binds too weakly or not at all. In rev-vdW-DF2, 7 differences between them of over 0.2 eV (0.61 on average) were 25% off, and 100% had the right sign. So rev-vdW-DF2 missed our pass mark (0.2 eV and 25%, with differences under 50% off and 85% right in sign). Trends between faces are barely tested. No measured case had a halogen, a precursor or a large ligand, or was on Mo or a compound.", "In all 26 whole reactions that were checked against tabulated enthalpies (of metal halides, carbonyls and RuO₄), all four methods put the way from the gaseous precursor to the film too far uphill, by a mean 1.6 to 1.9 eV a molecule (47% to 57% of the mean size). Their spread doesn't show this error, and how it's shared among the steps is unknown.", "A random 75 early fragments were searched again, about three times as hard and from another seed. In rev-vdW-DF2 that found a state over 0.1 eV lower (3% of a mean formation energy) in 6 of them, by at most 0.8 eV. The larger ones among them had had about 50 to 65 starts on PET-MAD, where later ones have 112."], "first_starts_that_became_something_else_on_PET-MAD": {"AlCl* + CH3*": 4, "Al(CH3)* + Cl*": 2, "Al* + CH3* + Cl*": 1}, "formation_energy_eV": {"reaction": "Al(solid) + CH4(g) + HCl(g) → Al(CH3)Cl* + H2(g)", "rev-vdW-DF2": -1.71, "r²SCAN+rVV10": -1.75, "optB88-vdW": -1.9, "RPBE": -1.11, "range": "0.79 eV, 49% of their mean size (0.19 eV without RPBE)", "signs": "agree"}, "in_rev-vdW-DF2": {"bonded": "Al to 2 Al and 1 Sc; Cl to 1 Sc", "bonds_to_the_slab_Å": {"Al1–Al(s)": [2.67, 2.67], "Al1–Sc(s)": [2.97], "Cl6–Sc(s)": [2.61]}, "own_bonds_Å": {"Al1–C2": 1.96, "C2–H3": 1.1, "C2–H4": 1.1, "C2–H5": 1.1, "Al1–Cl6": 2.28}, "bader_charge_e": -0.35, "bader_charges_e": {"Al1": 1.17, "C2": -0.72, "H3": 0.01, "H4": 0.01, "H5": 0.01, "Cl6": -0.82}, "work_function_eV": {"clean": 4.43, "with_it": 4.46}, "d_band_centre_of_the_bonded_atoms_when_clean_eV": 1.95, "largest_move_of_a_slab_atom_Å": 0.21, "wavenumbers_cm-1": "54 62 70 101 112 144 157 216 331 626 627 667 1162 1391 1396 2932 3011 3025", "poses_and_their_eV_above_it_on_the_structures_mesh": [["Al to 2 Al and 1 Sc; Cl to 1 Sc", 0.0], ["Al to 2 Al and 1 Sc; Cl to 1 Sc", 0.02], ["Al to 2 Al and 1 Sc", 0.33]], "structure_Å": "Al1 0.00 0.00 2.06; C2 -0.95 0.51 3.69; H3 -0.31 1.15 4.32; H4 -1.87 1.06 3.47; H5 -1.20 -0.39 4.28; Cl6 1.92 -1.10 2.63; Sc(s) 1.87 -1.07 0.02; Al(s) -1.06 -1.17 -0.10; Al(s) 0.49 1.51 -0.09"}, "run_times": ["a search for a fragment's poses with the learned potential PET-MAD (70 atoms): 657 s on 16 vCPUs (AMD EPYC).", "relaxations with a learned potential, and not DFT (70 atoms): 18 s on one shared H100.", "rev-vdW-DF2 relaxation of a slab, 6 runs (64 to 70 atoms): 17 to 150 s each on 16 vCPUs (AMD EPYC, Intel Xeon).", "rev-vdW-DF2 single point on a slab, with a search for lower electronic states, 3 runs (64 to 70 atoms): 14 to 176 s each on 16 vCPUs (AMD EPYC).", "r²SCAN+rVV10 single point on a slab, with a search for lower electronic states, 2 runs (64 to 70 atoms): 59 to 108 s each on 16 vCPUs (AMD EPYC, Intel Xeon).", "optB88-vdW single point on a slab, with a search for lower electronic states, 2 runs (64 to 70 atoms): 23 to 47 s each on 16 vCPUs (AMD EPYC).", "RPBE single point on a slab, with a search for lower electronic states, 2 runs (64 to 70 atoms): 12 to 30 s each on 16 vCPUs (AMD EPYC).", "rev-vdW-DF2 force constants of an adsorbate by finite differences in the DFT code (70 atoms): 478 s on 16 vCPUs (AMD EPYC)."]}